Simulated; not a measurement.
{"formula": "YAuTe2", "space_group": "P-42_1m", "property": "refractive index and optical absorption", "method": {"name": "r²SCAN+rVV10 by independent particles, moved to HSE06's gap, without excitons, local fields, phonons or spin–orbit coupling", "program": "dft", "known_error": "In our tests on 54 crystals with direct gaps over 1.2 eV, it missed the refractive index measured below the gap by 3% on average, while Abbe numbers were about a quarter too high, and absorption near the edge was often only half the measured."}, "notes": ["If p, d or f levels of Au and Te form a band edge, spin–orbit coupling mixes them, which can shrink the spread between polarisations.", "The remaining notes are on the crystal's structure and ground state.", "The ground state's two gaps alone don't show whether spin–orbit coupling has inverted the bands.", "Without spin–orbit coupling, a narrow gap in r²SCAN+rVV10 of a compound of Sb, Te, Hg or Tl can be too wide as well as too narrow.", "With spin–orbit coupling a gap in r²SCAN+rVV10 is usually too narrow, unless the bands are inverted, so it needn't be nearer the real one than the gap without."], "caution": "Some of these results are doubtful; see the notes after them.", "values": {"refractive_index_at_long_wavelengths": 3.44, "electronic_permittivity": 11.9, "refractive_index_at_589_nm": 4.28, "refractive_index_at_589_nm_by_polarisation": {"across c": 4.32, "along c": 4.2}, "birefringence_at_long_wavelengths": 0.219, "birefringence_at_589_nm": 0.116, "abbe_number": null, "onset_of_direct_absorption_at_1_per_μm_eV": 0.89, "onset_above_band_gap_eV": 0.04, "onset_of_direct_absorption_at_10_per_μm_eV": 2.17, "direct_absorption_at_589_nm_per_μm": 8.5, "efficiency_of_an_ideal_solar_cell_0.5_μm_thick_by_direct_absorption_percent": 24.3}, "structure": {"cell": {"a": 6.794, "c": 4.901}, "sites": [["Y", "2c", 0, 0.5, 0.1727], ["Au", "2a", 0, 0, 0], ["Te", "4e", 0.1999, 0.6999, 0.6986]], "relaxed_in": "r²SCAN+rVV10", "starting_structure": "a calculated one from the Alexandria database"}, "ground_state": {"method": "r²SCAN+rVV10", "program": "dft", "energy_above_hull_meV_per_atom": 62, "magnetic_order": "none"}, "notes_on_the_results": {"notes": ["Every transition is moved up by 0.39 eV, which makes the least direct gap 0.85 eV, as in HSE06. That is also its band gap.", "The transition across r²SCAN+rVV10's least direct gap, at Γ, is allowed: its Kane energy 2|p|²/m is 1.53 eV, as a mean over polarisations (2.3 across c and 0.00 along c). That is summed over the 2 transitions within about 0.03 eV of the lowest.", "Some polarisation reaches 1 per μm at 0.87 eV, and at 1.38 eV all of them do, a spread of 0.52 eV. By axis, it is first reached at 0.87 eV across c and 1.38 eV along c.", "Up to 8 eV, the mean ε₂, smoothed by 0.1 eV, has peaks of 17 at 2.8 eV, 17 at 3.6 eV and 8.1 at 5.8 eV.", "Light of 589 nm lies above the direct gap, so the index there is the real part of a complex one, which we haven't tested and which can change fast with the wavelength. The mean index rises by 1.0085 from 656 to 486 nm, for an Abbe number of 3.3, which doesn't count, since the crystal absorbs at or near those wavelengths.", "Sunlight (AM1.5G) offers 52.4 mA/cm² above the band gap of 0.85 eV, of which a film 500 nm thick on a mirror, with no reflection at its front, absorbs 47.2. With only the radiative loss of a perfect absorber with that gap, a film's efficiency would be 24.3%.", "Spin–orbit coupling, which is left out, narrows the least direct gap by 0.25 eV, and may move the onsets by as much. The absorption at 589 nm could then be much stronger.", "The onsets share the error of HSE06's gap. In our tests on 27 semiconductors to which it gave under 1 eV, HSE06 missed the measured gap by 0.2 eV on average.", "The remaining notes are on the crystal's structure and ground state.", "Another structure of this formula, one from Alexandria in space group Cm, lies 18 meV per atom below the crystal."]}, "run_times": {"this_property": ["HSE06 single point with band energies (8 atoms, 64 k-points, bands at 1 k-point): 23 s on 16 vCPUs (Intel Xeon).", "r²SCAN+rVV10 single point with independent-particle optics (8 atoms, 144 k-points, 36-point k-mesh for the optics, 113 bands, k·p interpolation between the k-points): 58 s on 4 vCPUs (Intel Xeon).", "r²SCAN+rVV10 single point with independent-particle optics (8 atoms, 144 k-points, 1 k-point for the optics, 21 empty bands): 41 s on 4 vCPUs (Intel Xeon).", "Together these used 13 vCPU-minutes."]}}